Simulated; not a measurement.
{"formula": "PtSi3P2", "space_group": "P1", "property": "electronic permittivity and Born charges", "method": {"name": "HSE06 perturbation theory, with the ions held, on the structure from r²SCAN", "program": "dft", "known_error": "In our tests of HSE06 on 19 crystals without moments, the electronic permittivity was typically 2% from the measured one, and at worst 35% too low."}, "notes": ["The indices and the reflectance, at normal incidence, hold well below the gap and above the vibrations, and the polarisability is by Clausius and Mossotti's relation. A single permittivity is a mean over directions, and the single index and the reflectance follow from the mean electronic permittivity. The principal indices are listed lowest first, and the birefringence is their spread.", "Tensors have x along a and y in the plane of a and b, and a Born tensor is that of the atom at its site's listed position, with a row for each direction of the field. An element's sites are numbered in the structure's order.", "The structure's stability wasn't tested in HSE06.", "The values leave out spin–orbit coupling."], "caution": "Some of these results are doubtful; see the notes after them.", "structure": {"cell": {"a": 4.868, "b": 5.502, "c": 8.104, "alpha": 91.51, "beta": 93.48, "gamma": 108.03}, "sites": [["Pt", "1a", 0, 0, 0], ["Pt", "1a", 0.1471, 0.283, 0.442], ["Si", "1a", 0.2045, 0.7375, 0.8379], ["Si", "1a", 0.3245, 0.0389, 0.2457], ["Si", "1a", 0.5012, 0.3092, 0.6743], ["Si", "1a", 0.7083, 0.6155, 0.1107], ["Si", "1a", 0.8134, 0.2471, 0.1961], ["Si", "1a", 0.8156, 0.8932, 0.5152], ["P", "1a", 0.339, 0.403, 0.9203], ["P", "1a", 0.4431, 0.682, 0.3273], ["P", "1a", 0.6423, 0.9778, 0.7593], ["P", "1a", 0.9427, 0.5554, 0.6046]], "relaxed_in": "r²SCAN", "starting_structure": "a calculated one from the Materials Project"}, "values": {"electronic_permittivity": 15.2, "refractive_index": 3.89, "principal_refractive_indices": [3.771, 3.938, 3.972], "birefringence": 0.201, "reflectance_below_the_gap": 0.35, "electronic_polarisability_Å3_per_formula_unit": 20.3, "electronic_permittivity_tensor": [[14.6, -0.6, 0.3], [-0.6, 15.5, 0.1], [0.3, 0.1, 15.4]], "born_charges_e": [{"site": "Pt1", "mean": -2.75, "tensor": [[-3.12, -0.02, 0.4], [0, -2.53, -0.12], [0.23, -0.08, -2.61]]}, {"site": "Pt2", "mean": -2.87, "tensor": [[-3.31, -0.23, -0.04], [-0.12, -2.25, -0.18], [-0.08, 0.06, -3.03]]}, {"site": "Si1", "mean": 1.81, "tensor": [[1.79, 0.18, 0.34], [0.18, 1.99, 0.03], [0.36, -0.1, 1.65]]}, {"site": "Si2", "mean": 2.31, "tensor": [[2.42, -0.27, 0.28], [-0.49, 2.18, 0.14], [0.22, 0.08, 2.32]]}, {"site": "Si3", "mean": 1.63, "tensor": [[2.0, -0.14, -0.63], [-0.28, 1.48, -0.49], [-0.57, -0.45, 1.42]]}, {"site": "Si4", "mean": 1.61, "tensor": [[1.6, -0.15, -0.04], [-0.09, 1.47, 0.11], [-0.06, 0.14, 1.76]]}, {"site": "Si5", "mean": 0.99, "tensor": [[0.96, 0.29, 0.09], [0.17, 0.78, 0.1], [0.07, 0.01, 1.22]]}, {"site": "Si6", "mean": 2.14, "tensor": [[1.7, -0.08, 0.06], [0.13, 2.44, 0.14], [0.01, 0.34, 2.27]]}, {"site": "P1", "mean": -1.07, "tensor": [[-0.8, -0.01, -0.07], [0.23, -1.17, 0.05], [-0.31, 0.24, -1.23]]}, {"site": "P2", "mean": -1.21, "tensor": [[-0.87, -0.1, -0.02], [0.12, -1.56, 0.08], [0.17, -0.1, -1.2]]}, {"site": "P3", "mean": -1.49, "tensor": [[-1.27, 0.32, -0.31], [-0.03, -1.44, 0.12], [-0.24, 0.22, -1.75]]}, {"site": "P4", "mean": -1.11, "tensor": [[-1.12, 0.19, -0.06], [0.17, -1.39, 0.03], [0.2, -0.35, -0.83]]}]}, "ground_state": {"method": "r²SCAN", "program": "dft", "energy_above_hull_meV_per_atom": 0, "magnetic_order": "none"}, "notes_on_the_results": {"notes": ["Where the gap without exact exchange is narrow or closed, as it is here, HSE06's electronic permittivity can be far off.", "The remaining notes are on the crystal's structure and ground state.", "At its size, the gap in r²SCAN is typically 20 to 40% too narrow, by our tests, and can be under half the real one."]}, "run_times": {"this_property": ["HSE06 single point (12 atoms, 48 k-points): 28 s on 16 vCPUs (AMD EPYC).", "HSE06 DFPT permittivity and Born charges with their ground state (12 atoms, 48 k-points, 384-point k-mesh for the field's response in a reduced basis, 960-point k-mesh for the sum of the electric susceptibility, 18-point k-mesh for the exact exchange in that response): 24 min on 32 vCPUs (AMD EPYC).", "Together these used 13 vCPU-hours."]}}